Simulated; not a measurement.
{"film": "amorphous In–Zn oxide (In:Zn = 1:2)", "defect": "one added H", "method": "Plane-wave PAW DFT in VASP 6.6.1, with the potentials In_d, Ga_d_GW, Zn, O and H, at 450 eV, in a periodic amorphous cell of about 72 metal atoms, made self-consistent at the one k-point (¼, ¼, ¼). Each run begins with a rough one in PBEsol, which in a charged cell gives a BRMIX warning, as it starts from neutral atoms. Every run is a single point at a structure that r²SCAN relaxed in our DFT code, in a cell that a learned potential had quenched. A defect's structure is a minimum from a search about one site. It needn't be the lowest there, nor its charge the stable one. The cell has one defect for about 100 O, and a uniform background cancels any charge. Its O are matched to the perfect film's by the least movement, which also names any vacant site, and a distance from the defect is from the nearest of that site and its H. The O K edge is the absorption of X-rays by one O's 1s electron, in the dipole approximation, as the mean of three polarisations. The cell is made self-consistent, without spin, with a whole 1s electron or half of one taken from that O and from the cell, in the meta-GGA r²SCAN or LAK. With that density held, the empty levels are found at four special k-points. A line's energy is its level, plus the cost in total energy of the whole hole in the same functional, plus one constant for each method, which puts crystalline ZnO's highest peak at 537.6 eV, the median of seven published spectra, which span 1.1 eV. Lines are Gaussians, 1 eV wide at half height, and there are no vibrations or excitations of a second electron. Everything is for 528 to 548 eV. The edge is where the cross-section first reaches 0.25 Mb, the mean energy is weighted by it, and a peak is a maximum that stands out by 3% of the highest. An initial-state shift is the depth of r²SCAN's 1s level with no hole, less the mean in the perfect cell. For that, the levels of the half of the atoms that lie furthest from the defect are aligned with the perfect cell's. The O is the hydroxyl's, or at a vacancy the one within 4 Å whose level the vacancy changes most, up or down. It's compared with the O at the same site of the perfect film. A film's spectrum would be the mean over all its O. The initial-state shifts aren't corrected for the charged defect's periodic images or background. In, Ga and Zn count as bonded to O within 2.65, 2.35 and 2.5 Å, and to H within 2.45, 2.2 and 2.25, and H to O within 1.3.", "film's_making": "The film is modelled by 7 cubic, periodic and stoichiometric cells of 156 atoms, with no surface and no hydrogen of their own. A learned potential cooled each from a melt, at 10 K/ps from 1,900 to 700 K, at no pressure. 1 more of this film's cells was dropped for beginning to crystallise. r²SCAN relaxed the cells to zero pressure, though a cube keeps a shear stress of about 1 GPa, and aged them: it put a vacancy (neutral, and +2) or a proton at each O, or a hydride beside each metal atom, relaxed, undid that and relaxed again, and kept any form that was over 0.04 eV lower with no O–O or metal–metal bond. A wider search can still find lower ones. A sputtered or ALD film isn't made so, and its structure may differ.", "known_errors": "At three sites in r²SCAN with a whole hole, a 3×3×3 mesh in place of the four k-points changed the cross-section by 1% on average, and moved the edge and peaks by at most 0.1 eV, though a faint peak can come or go. No larger cell was tried, and no second code has repeated a spectrum.", "lab_check": "Six measured peaks of crystalline β-Ga₂O₃, In₂O₃ and Mg(OH)₂ were compared with our nearest ones. On the scale that we had fixed beforehand, from the highest peaks of ZnO and MgO, r²SCAN's with a whole hole were 1.0 eV off on average, or 30% of the peaks' spacing, which misses our bar of 15%. That matched different peaks of MgO, so after seeing the spectra we set the scale here on ZnO alone. On it the miss is 0.5 eV (15%) with a whole hole in either functional, which is no fresh test. Half a hole does as well on the oxides, but gives no separate first peak in the hydroxide. The heights weren't checked, and we found no measured spectrum of a film like these or of a defect.", "series": "O K edges: added H atoms in amorphous In–Zn oxide (In:Zn = 1:2)", "cell": {"name": "cell 7, site 103", "atoms_with_no_defect": "In24 Zn48 O84", "side_Å": 12.44, "film's_density_g/cm³": 6.17}, "charge": "+1", "hydrogen_is": "a hydroxyl", "atoms_within_4_Å_of_the_defect_or_described_below,_by_their_numbers_in_this_cell,_xyz_in_Å": "H 156: 0.00 0.00 0.00; O 88: -0.29 -0.17 0.96; O 87: 0.31 0.07 -1.58; Zn 51: -1.18 -1.81 0.70; O 119: 2.44 -0.78 0.40; O 125: -0.39 2.66 0.35; In 8: 1.28 -0.64 2.33; Zn 26: 1.38 2.32 0.74; O 148: -2.08 -1.58 -1.16; In 13: 2.43 0.15 -1.52; Zn 70: -0.20 1.75 -2.40; In 10: -0.07 -2.14 -2.10; O 137: 0.09 -3.08 -0.15; In 14: -2.83 0.44 -1.50; In 4: -1.71 2.09 1.83; Zn 39: 1.96 -2.71 0.20; O 142: -3.14 1.12 0.49; O 79: -0.39 1.23 3.20; O 130: 2.90 2.02 -0.35; O 93: -2.03 2.41 -1.98; O 103: 2.27 -2.01 -2.17", "about_this_form": ["The film doesn't go back once this defect is undone, so its changes include a lasting rearrangement."], "O": "atom 88", "is": "a hydroxyl's O", "neighbours_(and_how_many_O_each_metal_has)": "Zn at 1.88 Å (4 O), In at 2.13 Å (5 O); H at 1.016 Å", "from_the_defect_Å": 1.02, "in_the_perfect_film": "Zn at 1.92 Å (4 O), Zn at 1.96 Å (4 O), In at 2.05 Å (5 O), In at 2.40 Å (6 O)", "moved_from_there_Å": 1.02, "initial-state_shift_in_r²SCAN_eV": 0.34, "of_which_the_change_from_the_perfect_film_eV": 0.68, "absorption_in_the_perfect_film": {"cross-section_in_Mb_at_every_0.5_eV_from_528_eV": {"r²SCAN, whole hole": "0.00 0.00 0.00 0.00 0.01 0.04 0.11 0.22 0.36 0.51 0.68 0.80 0.89 0.93 0.73 0.58 0.59 0.68 0.77 0.79 0.70 0.64 0.62 0.56 0.51 0.52 0.53 0.52 0.49 0.49 0.47 0.44 0.42 0.44 0.45 0.48 0.52 0.52 0.46 0.38 0.31", "r²SCAN, half a hole": "0.00 0.00 0.00 0.01 0.04 0.09 0.17 0.25 0.35 0.51 0.70 0.81 0.91 0.92 0.79 0.72 0.73 0.78 0.86 0.86 0.83 0.83 0.75 0.66 0.65 0.66 0.66 0.62 0.60 0.58 0.55 0.49 0.49 0.51 0.54 0.61 0.64 0.59 0.50 0.41 0.36", "LAK, whole hole": "0.00 0.00 0.00 0.00 0.02 0.05 0.12 0.24 0.37 0.52 0.68 0.78 0.87 0.87 0.67 0.55 0.57 0.66 0.75 0.75 0.66 0.61 0.60 0.54 0.50 0.51 0.51 0.50 0.47 0.46 0.45 0.44 0.43 0.44 0.44 0.47 0.50 0.50 0.45 0.37 0.30"}, "peaks_in_eV_(and_Mb)": {"r²SCAN, whole hole": "534.3 (0.94), 537.3 (0.80), 546.2 (0.53)", "r²SCAN, half a hole": "534.2 (0.94), 537.2 (0.87), 545.9 (0.64)", "LAK, whole hole": "534.3 (0.90), 537.2 (0.77), 546.2 (0.51)"}, "edge_eV": {"r²SCAN, whole hole": 531.62, "r²SCAN, half a hole": 531.49, "LAK, whole hole": 531.56}, "mean_energy_eV": {"r²SCAN, whole hole": 538.96, "r²SCAN, half a hole": 539.09, "LAK, whole hole": 538.94}}, "absorption_with_the_defect": {"cross-section_in_Mb_at_every_0.5_eV_from_528_eV": {"r²SCAN, whole hole": "0.00 0.00 0.00 0.00 0.00 0.00 0.01 0.03 0.09 0.18 0.34 0.52 0.71 0.76 0.68 0.56 0.47 0.48 0.56 0.70 0.90 1.09 1.16 1.16 1.08 0.90 0.73 0.62 0.55 0.54 0.51 0.44 0.43 0.51 0.55 0.54 0.50 0.40 0.33 0.33 0.34", "r²SCAN, half a hole": "0.00 0.00 0.00 0.00 0.00 0.01 0.02 0.06 0.12 0.22 0.36 0.53 0.66 0.76 0.77 0.64 0.50 0.44 0.47 0.53 0.61 0.73 0.89 0.99 1.05 1.11 1.15 1.09 0.97 0.86 0.70 0.58 0.62 0.68 0.69 0.70 0.60 0.46 0.41 0.41 0.39", "LAK, whole hole": "0.00 0.00 0.00 0.00 0.00 0.00 0.01 0.03 0.08 0.17 0.32 0.51 0.71 0.74 0.65 0.54 0.46 0.49 0.56 0.70 0.92 1.10 1.15 1.11 1.05 0.88 0.70 0.60 0.54 0.52 0.51 0.45 0.42 0.48 0.54 0.52 0.50 0.42 0.34 0.32 0.34"}, "peaks_in_eV_(and_Mb)": {"r²SCAN, whole hole": "534.3 (0.77), 539.1 (1.17), 544.9 (0.55)", "r²SCAN, half a hole": "534.8 (0.79), 541.0 (1.15), 545.3 (0.71)", "LAK, whole hole": "534.3 (0.76), 538.8 (1.15), 545.1 (0.54)"}, "edge_eV": {"r²SCAN, whole hole": 532.73, "r²SCAN, half a hole": 532.62, "LAK, whole hole": 532.78}, "mean_energy_eV": {"r²SCAN, whole hole": 539.72, "r²SCAN, half a hole": 540.2, "LAK, whole hole": 539.73}}, "change_from_the_perfect_film_eV": {"edge": {"r²SCAN, whole hole": 1.11, "r²SCAN, half a hole": 1.13, "LAK, whole hole": 1.22}, "mean energy": {"r²SCAN, whole hole": 0.76, "r²SCAN, half a hole": 1.11, "LAK, whole hole": 0.79}}, "run_times": ["r²SCAN ground state, with core levels and field gradients, in VASP, 2 runs (156 to 157 atoms): 526 to 590 s each on 16 vCPUs (AMD EPYC, Intel Xeon).", "r²SCAN single point with a core hole, and its absorption at that density, in VASP, 2 runs (156 to 157 atoms): 1,264 to 2,397 s each on 16 vCPUs (AMD EPYC).", "r²SCAN single point with half a core hole, and its absorption at that density, in VASP, 2 runs (156 to 157 atoms): 893 to 1,891 s each on 16 vCPUs (AMD EPYC).", "LAK single point with a core hole, and its absorption at that density, in VASP, 2 runs (156 to 157 atoms): 1,319 to 2,958 s each on 16 vCPUs (AMD EPYC, Intel Xeon).", "LAK ground state, with core levels and field gradients, in VASP, 2 runs (156 to 157 atoms): 574 to 974 s each on 16 vCPUs (AMD EPYC)."]}